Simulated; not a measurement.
{"formula": "BaPdAs", "space_group": "P6_3/mmc", "property": "orbital make-up of the electronic states", "method": {"name": "r²SCAN+rVV10, with Löwdin's projections of the states", "program": "our DFT code", "known_error": "In our tests on 61 crystals, our DFT code and VASP agreed within 0.05 eV on a centre and 1 point on a share nine times in ten, but another choice of orbitals often changes a share by 10 to 60% of itself, and typically moves a centre by 0.1 eV, or by 0.3 for an early metal's d and 0.7 for a metal's p."}, "notes": ["Our DFT code projects the states on free atoms' orbitals, made orthogonal by Löwdin's method, and our own script averages over energy, so counts and shares are approximate.", "A shell's centre is the mean energy of the middle 80% of its filled states, over all its element's atoms, and its marks are the means around their 10% and 90% points. Its count includes its share of the bonds, so a formally empty shell has one too.", "Energies are from the Fermi level, and states are counted down to −12 eV, or −17 for Ba 5p, As 4s and As 4p. A shell may have gaps between its marks, so its centre is a mean and needn't be a level. Weight in a distant band can pull a mark far out, and the centre too.", "Densities of states are of both spins, and are converged to about 5%, except beside narrow peaks and in dips. Those at the Fermi level are averaged over about 0.1 eV, so beside a steep edge they take in its tail.", "The rest of the states lies in shells that aren't named, such as most elements' outer s, or in no orbital, as between the atoms. Most metals' empty p shells aren't projected on, so their neighbours' counts and shares take in part of that weight.", "The empty d shell of Ba is projected on for the shares, and not for the counts.", "The d shell of Ba is wide enough to take in part of the neighbours' states, so its weight at the Fermi level can be too high.", "These states are calculated without spin–orbit coupling, which would split Ba 5p."], "structure": {"cell": {"a": 4.343, "c": 9.465}, "sites": [["Ba", "2a", 0, 0, 0], ["Pd", "2c", "1/3", "2/3", 0.25], ["As", "2d", "1/3", "2/3", 0.75]], "relaxed_in": "r²SCAN+rVV10", "starting_structure": "a calculated one from the Alexandria database"}, "values": {"filled_shells": {"Ba 5p": {"electrons_per_atom": 6.0, "centre_eV": -13.06, "lower_mark_eV": -13.4, "upper_mark_eV": -12.3}, "Pd 4d": {"electrons_per_atom": 9.4, "centre_eV": -2.67, "lower_mark_eV": -4.0, "upper_mark_eV": -1.2}, "As 4s": {"electrons_per_atom": 1.7, "centre_eV": -10.36, "lower_mark_eV": -11.5, "upper_mark_eV": -7.0}, "As 4p": {"electrons_per_atom": 4.3, "centre_eV": -2.24, "lower_mark_eV": -4.2, "upper_mark_eV": -0.2}}, "states_at_the_fermi_level_per_eV_per_atom": 0.61, "mean_states_per_eV_per_atom_in_ranges_from_the_fermi_level": {"−1.5 to 0 eV": 0.8, "−0.3 to 0 eV": 1.13, "0 to 0.3 eV": 0.32, "0 to 1.5 eV": 0.24}, "shares_at_the_fermi_level_percent": {"As 4p": 51, "Pd 4d": 28, "Ba 5d": 14, "As 4s": 1, "the rest": 6}, "states_at_the_fermi_level_per_eV_per_atom_of_its_element": {"Ba 5d": 0.25, "Pd 4d": 0.52, "As 4s": 0.02, "As 4p": 0.94}}, "ground_state": {"method": "r²SCAN+rVV10", "program": "our DFT code", "energy_above_hull_meV_per_atom": 0, "magnetic_order": "none"}, "notes_on_the_results": {"notes": ["Within 1.5 eV of the Fermi level the density of states, per eV and atom and averaged over about 0.1 eV, is highest (1.19) at −0.20 eV. It stays above half of that from −1.33 to +0.03 eV. Within 1.5 eV of the Fermi level it is lowest (0.19) at +0.90 eV."]}, "run_times": {"this_property": ["Our DFT code, r²SCAN+rVV10 single point with density of states, 2 runs (6 atoms, 400 k-points, 2,268-point k-mesh for the density of states): 12 to 13 s each on 16 vCPUs.", "Of these, the runs added for the analysis of the shells (methods run: r²SCAN+rVV10) used 3.2 vCPU-minutes.", "Of these, the runs added for the analysis of the Fermi level (methods run: r²SCAN+rVV10) used 3.5 vCPU-minutes.", "A calculation may also rest on runs that weren't added for it."]}}